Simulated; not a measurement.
{"formula": "YBiWO6", "space_group": "P-31c", "property": "band gap", "method": {"name": "HSE06, without phonons or spin–orbit coupling, but for the values that name the coupling", "program": "dft", "known_error": "In our tests on 25 oxides of early transition metals to which it gave 2 to 4 eV, HSE06 missed the measured gap, mostly an edge of absorption, by 0.4 eV on average, and was usually too wide."}, "notes": ["The change that spin–orbit coupling makes to the gap is from HSE06 made self-consistent with it."], "structure": {"cell": {"a": 5.549, "c": 9.505}, "sites": [["Y", "2c", "1/3", "2/3", 0.25], ["Bi", "2b", 0, 0, 0], ["W", "2d", "2/3", "1/3", 0.25], ["O", "12i", 0.0432, 0.3802, 0.6372]], "relaxed_in": "r²SCAN", "starting_structure": "a calculated one from the Alexandria database"}, "values": {"band_gap_eV": 2.6, "gap_type": "indirect", "valence_top_at": "Γ", "conduction_bottom_at": "M", "least_direct_gap_eV": 3.29, "least_direct_gap_at": "Γ", "band_gap_with_spin_orbit_eV": 2.31, "least_direct_gap_with_spin_orbit_eV": 2.81}, "measured": ["Measured on BiYWO6 (phase not stated): band gap 2.71 eV.", "Measured on BiYWO6 (phase not stated): band gap 2.7 eV."], "ground_state": {"method": "r²SCAN", "program": "dft", "energy_above_hull_meV_per_atom": 118, "band_gap_eV": 1.92, "band_gap_with_spin_orbit_eV": 1.67, "magnetic_order": "none"}, "run_times": {"this_property": ["HSE06 single point with band energies, 2 runs (18 atoms, bands at 1 k-point): 13 s (18 k-points) and 21 s (48 k-points) on 16 vCPUs (AMD EPYC).", "HSE06+SOC single point with band energies (18 atoms, 18 k-points, bands at 1 k-point): 89 s on 16 vCPUs (AMD EPYC).", "Together these used 33 vCPU-minutes."]}}